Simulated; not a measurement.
{"series": "TiI4* + AlI2* → AlI3* + TiI3*, on the clean faces of conductors", "what_changes": "the face", "about": "These values are gathered from the members' own records, and the series may have further members that aren't given here. A pair of members is compared in the methods that have both. The methods disagree on it if two put it in opposite orders, each by more than any stated margin, and it's otherwise too close to tell if one is within that margin. Signs are counted likewise. A percentage is null where the mean size is within the margin. Agreement between methods doesn't show that they're right.", "quantities": [{"quantity": "the barrier, as the rise from the reactants to the highest of them, the top and the products, in eV", "methods_and_checks": ["Plane-wave PAW DFT. rev-vdW-DF2 made the structures and vibrations, from starts that learned potentials proposed, and r²SCAN+rVV10, optB88-vdW and RPBE are single points on those structures. optB88-vdW is close kin to rev-vdW-DF2, so their agreement shows little, and RPBE has no dispersion, so it binds large fragments too weakly. A star marks what is adsorbed. Each fragment is alone in its cell on a clean face, where a film that grows is crowded and rough. Energies are electronic, with no zero-point energy unless they say so. Against 15 barriers of small molecules on Ru, Rh, Ir and NiAl, derived from measurements (three are those of functionals that match molecular beams, one of them RPBE), the mean absolute error was 0.41 eV (46% of the mean size) in rev-vdW-DF2, 0.50 (55%) in r²SCAN+rVV10, 0.35 (39%) in optB88-vdW and 0.16 (18%) in RPBE. On average rev-vdW-DF2 put the 7 from the gas 0.56 eV (77%) too low, the 5 splittings on the surface 0.29 eV (31%) too low and the 3 recombinations 0.28 eV (22%) too high. In rev-vdW-DF2, 29 differences between them of over 0.2 eV (0.87 on average) were 58% off, and 86% had the right sign. So rev-vdW-DF2 missed our pass mark (0.2 eV and 25%, with differences under 50% off and 85% right in sign). RPBE met it. Trends between faces are barely tested. No measured case had a halogen, a precursor or a large ligand, or was on Mo or a silicide. In all 26 whole reactions that were checked against tabulated enthalpies (of metal halides, carbonyls and RuO₄), all four methods put the way from the gaseous precursor to the film too far uphill, by a mean 1.6 to 1.9 eV a molecule (47% to 57% of the mean size). Their spread doesn't show this error, and how it's shared among the steps is unknown."], "members": [{"member": "Al₃Ti(110)", "note": "Further bonds part past its top. TiI4* has a moment in r²SCAN+rVV10 that differs from rev-vdW-DF2's by over 2 μB, so that energy may include the slab's own magnetism. The top has a moment in r²SCAN+rVV10 that differs from rev-vdW-DF2's by over 2 μB, so that energy may include the slab's own magnetism. ", "rev-vdW-DF2": 0.22, "r²SCAN+rVV10": 0.28, "optB88-vdW": 0.24, "RPBE": 0.54}, {"member": "γ-TiAl(110)", "note": "On the lowest proposed path DFT couldn't converge this step's saddle, so the barrier is only an estimate, which may be too high or too low. Further bonds part past its top. TiI4* is taken as it lands from the gas, with no full bond from its Ti to the slab. A form with one may be much lower, and may be the one in which it lands on another face. TiI4* has a moment, but r²SCAN+rVV10 would make the whole slab a magnet. So that method ran without spin, and its energy includes rev-vdW-DF2's change with spin, of -0.06 eV. TiI4* has a moment in RPBE that differs from rev-vdW-DF2's by over 2 μB, so that energy may include the slab's own magnetism. The top has a moment, but r²SCAN+rVV10 would make the whole slab a magnet. So that method ran without spin, and its energy includes rev-vdW-DF2's change with spin, of -0.06 eV. The top has a moment in RPBE that differs from rev-vdW-DF2's by over 2 μB, so that energy may include the slab's own magnetism. The minimum just before the top, with the reactants side by side, lies 0.16 eV below them apart, so the barrier from there is that much higher.", "rev-vdW-DF2": 0.01, "r²SCAN+rVV10": 0.03, "optB88-vdW": 0.0, "RPBE": 0.32}], "agreement": {"margin": 0.05, "all methods but RPBE": {"on_each_member's_sign": {"agree": 1, "disagree": 0, "too_close_to_tell": 1}, "on_each_pair's_order": {"agree": 1, "disagree": 0}}, "all methods": {"on_each_member's_sign": {"agree": 1, "disagree": 0, "too_close_to_tell": 1}, "on_each_pair's_order": {"agree": 1, "disagree": 0}}, "r²SCAN+rVV10 against rev-vdW-DF2": {"on_each_member's_sign": {"agree": 1, "disagree": 0, "too_close_to_tell": 1}, "on_each_pair's_order": {"agree": 1, "disagree": 0}, "mean_difference": 0.04, "mean_absolute_difference_as_percent_of_the_mean_size": 34.8, "mean_absolute_difference_in_changes_between_members_as_percent_of_their_mean_size": 19.0}, "optB88-vdW against rev-vdW-DF2": {"on_each_member's_sign": {"agree": 1, "disagree": 0, "too_close_to_tell": 1}, "on_each_pair's_order": {"agree": 1, "disagree": 0}, "mean_difference": 0.005, "mean_absolute_difference_as_percent_of_the_mean_size": 13.0, "mean_absolute_difference_in_changes_between_members_as_percent_of_their_mean_size": 14.3}, "RPBE against rev-vdW-DF2": {"on_each_member's_sign": {"agree": 1, "disagree": 0, "too_close_to_tell": 1}, "on_each_pair's_order": {"agree": 1, "disagree": 0}, "mean_difference": 0.315, "mean_absolute_difference_as_percent_of_the_mean_size": 273.9, "mean_absolute_difference_in_changes_between_members_as_percent_of_their_mean_size": 4.8}}}]}